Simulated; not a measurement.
{"formula": "BN", "space_group": "P6_3/mmc", "property": "a dopant's or impurity's charge states, levels and formation energy", "of": {"defect": "Rh on B's site"}, "series": ["Guests on B's site in BN (P6_3/mmc)", "Rh on B's site in different crystals"], "results": {"r²SCAN+rVV10": {"method": {"name": "r²SCAN+rVV10 supercell at one k-point, searched from several starting structures in PBEsol, corrected for its size, and set against HSE06's band edges, with the energies of the states that are stable or nearly so from a larger supercell of 200 atoms", "program": "VASP 6.6.1 for the supercells and the alignment of the band edges, and our DFT code for the host's permittivities, gap in HSE06 and competing phases, with our own scripts for the search, the relaxations and the size correction", "known_error": "As it's run here, against 33 measured levels of 4d and 5d metals on a site (21 in Si or Ge), this method was 0.18 eV off on average, or 14% of the gap (35% at worst), and mostly too high, where guessing mid-gap is 26% off. Any that it didn't find in the gap (5) count as at its edge. That passed our mark. The tests of the method as it's run here weren't blind: the calculation, and our rules for which values count, were refined after results on those cases had been seen, though nothing was fitted to them. Formation energies were checked only for 8 interstitial 3d metals in Si, and were 0.43 eV (16%) from measured ones on average, and mostly too low.", "formation_energies": "They are VASP's, all lowered by 0.02 eV, which is our DFT code's difference from it on single points at a charge of 0, each with its own elements. That is because VASP's PAW files here are lighter. At a charge of −3 the shifted energy still lies about 0.11 eV above our DFT code's."}, "values": {"host_band_gap_in_HSE06_eV": 5.51, "stable_charges": [2, 1, 0, -1, -2, -3], "transition_levels": [{"charges": "+2/+1", "above_valence_band_eV": 0.08, "below_conduction_band_eV": 5.44}, {"charges": "+1/0", "above_valence_band_eV": 1.39, "below_conduction_band_eV": 4.12}, {"charges": "0/-1", "above_valence_band_eV": 3.77, "below_conduction_band_eV": 1.74}, {"charges": "-1/-2", "above_valence_band_eV": 4.74, "below_conduction_band_eV": 0.77}, {"charges": "-2/-3", "above_valence_band_eV": 5.3, "below_conduction_band_eV": 0.22}], "formation_energy_with_fermi_level_at_valence_band_top_eV": {"+2": 4.28, "+1": 4.36, "0": 5.75, "-1": 9.52, "-2": 14.26, "-3": 19.56}, "formation_energy_with_fermi_level_in_mid_gap_eV": 5.75, "growth_for_these_energies": {"favours_the_defect": "most", "chemical_potentials_from_elements_at_0_K_eV": {"Rh": 0.0, "B": -1.77}, "in_equilibrium_with": ["N₂ gas at 1000 K and 1 bar", "elemental Rh"]}, "unpaired_electrons": {"+2": 0, "+1": 1, "0": 0, "-1": 1, "-2": null, "-3": 1}, "capture_of_a_carrier": {"charge_before": -1, "captures": "hole", "zero_phonon_line_eV": 3.77, "relaxation_energy_eV": 0.58, "mean_phonon_energy_meV": 97, "huang_rhys_factor": 6.0, "classical_barrier_to_nonradiative_capture_eV": 4.34, "emission_peak_if_radiative_eV": 3.19, "emission_width_at_300_K_eV": 0.58}}, "bader_charges": {"method": "Bader's partition of r²SCAN+rVV10's density in our DFT code, on VASP's structures and spins, in units of e. They are usually much smaller than formal charges.", "by_the_cell's_charge": {"+2": {"guest": 1.23, "atom_that_it_replaces": 2.31, "nearest_neighbours": [{"element": "N", "count": 4, "mean_charge": -1.76, "in_the_perfect_crystal": -2.31}]}, "+1": {"guest": 1.13, "atom_that_it_replaces": 2.31, "nearest_neighbours": [{"element": "N", "count": 4, "mean_charge": -1.87, "in_the_perfect_crystal": -2.31}]}, "0": {"guest": 0.93, "atom_that_it_replaces": 2.31, "nearest_neighbours": [{"element": "N", "count": 4, "mean_charge": -1.97, "in_the_perfect_crystal": -2.31}]}, "−1": {"guest": 0.71, "atom_that_it_replaces": 2.31, "nearest_neighbours": [{"element": "B", "count": 1, "mean_charge": 2.18, "in_the_perfect_crystal": 2.31}, {"element": "N", "count": 4, "mean_charge": -2.05, "in_the_perfect_crystal": -2.31}]}, "−2": {"guest": 0.5, "atom_that_it_replaces": 2.31, "nearest_neighbours": [{"element": "B", "count": 2, "mean_charge": 2.1, "in_the_perfect_crystal": 2.31}, {"element": "N", "count": 4, "mean_charge": -2.1, "in_the_perfect_crystal": -2.31}]}, "−3": {"guest": 0.27, "atom_that_it_replaces": 2.31, "nearest_neighbours": [{"element": "B", "count": 3, "mean_charge": 2.04, "in_the_perfect_crystal": 2.31}, {"element": "N", "count": 4, "mean_charge": -2.13, "in_the_perfect_crystal": -2.31}]}}}, "second_code": {"method": "Our DFT code repeated the stable states in r²SCAN+rVV10 as single points on VASP's structures and spins, with its own PAW files and its own energies of the elements. It then searched each for a lower electronic state, with the spin free and the atoms held. The structures, the band edges, any change in a larger supercell and any hydrogen-like estimate are taken from the first calculation, so those aren't checked.", "levels_above_valence_band": {"(+2/+1)": {"VASP_eV": 0.08, "dft_eV": 0.1, "difference_as_percent_of_the_gap": 0.5}, "(+1/0)": {"VASP_eV": 1.39, "dft_eV": 1.42, "difference_as_percent_of_the_gap": 0.5}, "(0/−1)": {"VASP_eV": 3.77, "dft_eV": 3.73, "difference_as_percent_of_the_gap": -0.7}, "(−1/−2)": {"VASP_eV": 4.74, "dft_eV": 4.72, "difference_as_percent_of_the_gap": -0.4}, "(−2/−3)": {"VASP_eV": 5.3, "dft_eV": 5.25, "difference_as_percent_of_the_gap": -0.9}}, "formation_energy_from_the_elements_in_mid_gap": {"VASP_eV": 7.54, "dft_eV": 7.52, "difference_as_percent": -0.3}, "search_by_charge": {"+2": "It found no state more than 0.05 eV lower.", "+1": "It found no state more than 0.05 eV lower.", "0": "It found no state more than 0.05 eV lower.", "−1": "It found no state more than 0.05 eV lower.", "−2": "It found no state more than 0.05 eV lower.", "−3": "It found no state more than 0.05 eV lower."}}, "g0w0": {"method": "Our DFT code ran G₀W₀ from r²SCAN, without spin–orbit coupling, on the host's own cell, with a k-mesh of 6×6×2, and on the defect's closed shells, with the supercell's 96 sites and one k-point. A closed shell's quasiparticle gives the level with the atoms held, and our own code corrects that for the cell's size, taking its charge as a point. VASP's energy of the relaxation that follows is added where an electron leaves, and subtracted where one arrives. A level that takes several electrons at once is the mean of its steps. These levels weren't converged in the cell's size or checked against measurements, and a d or f level can depend strongly on the functional from which G₀W₀ starts.", "host's_gap_eV": 6.34, "levels": {"(+2/+1)": {"r²SCAN+rVV10's_level_as_percent_of_HSE06's_gap": 1, "G₀W₀'s_level_above_its_valence_band_eV": 0.07, "as_percent_of_its_gap": 1, "steps": [{"from_charge": 2, "to_charge": 1, "G₀W₀'s_level_with_the_atoms_held_eV": 0.35, "r²SCAN+rVV10's_relaxation_energy_eV": 0.3, "change_in_a_larger_supercell_eV": 0.02}]}, "(+1/0)": {"r²SCAN+rVV10's_level_as_percent_of_HSE06's_gap": 25, "G₀W₀'s_level_above_its_valence_band_eV": 1.69, "as_percent_of_its_gap": 27, "steps": [{"from_charge": 0, "to_charge": 1, "G₀W₀'s_level_with_the_atoms_held_eV": 1.21, "r²SCAN+rVV10's_relaxation_energy_eV": 0.49, "change_in_a_larger_supercell_eV": -0.01}]}, "(0/−1)": {"r²SCAN+rVV10's_level_as_percent_of_HSE06's_gap": 68, "G₀W₀'s_level_above_its_valence_band_eV": 4.02, "as_percent_of_its_gap": 63, "steps": [{"from_charge": 0, "to_charge": -1, "G₀W₀'s_level_with_the_atoms_held_eV": 4.54, "r²SCAN+rVV10's_relaxation_energy_eV": 0.54, "change_in_a_larger_supercell_eV": 0.02}]}, "(−1/−2)": {"r²SCAN+rVV10's_level_as_percent_of_HSE06's_gap": 86, "G₀W₀'s_level_above_its_valence_band_eV": 5.17, "as_percent_of_its_gap": 82, "steps": [{"from_charge": -2, "to_charge": -1, "G₀W₀'s_level_with_the_atoms_held_eV": 4.41, "r²SCAN+rVV10's_relaxation_energy_eV": 0.78, "change_in_a_larger_supercell_eV": -0.02}]}, "(−2/−3)": {"r²SCAN+rVV10's_level_as_percent_of_HSE06's_gap": 96, "G₀W₀'s_level_above_its_valence_band_eV": 5.73, "as_percent_of_its_gap": 90, "steps": [{"from_charge": -2, "to_charge": -3, "G₀W₀'s_level_with_the_atoms_held_eV": 6.81, "r²SCAN+rVV10's_relaxation_energy_eV": 1.02, "change_in_a_larger_supercell_eV": -0.06}]}}}}, "HSE06": {"method": {"name": "HSE06 supercell at one k-point, with the atoms relaxed from where r²SCAN+rVV10 left them after a search in PBEsol, and also from where the other hybrid did, and corrected for its size, with r²SCAN+rVV10's changes of energy in a larger supercell of 200 atoms", "program": "Our DFT code, after the semilocal runs in VASP 6.6.1, with our own scripts for the search, the relaxations and the size correction", "known_error": "As it's run here, against 33 measured levels of 4d and 5d metals on a site (21 in Si or Ge), this method was 0.12 eV off on average, or 10% of the gap (32% at worst), and mostly too high, where guessing mid-gap is 26% off. Any that it didn't find in the gap (6) count as at its edge. That passed our mark. The tests of the method as it's run here weren't blind: the calculation, and our rules for which values count, were refined after results on those cases had been seen, though nothing was fitted to them."}, "values": {"host_band_gap_eV": 5.51, "stable_charges": [1, 0, -1, -2, -3], "transition_levels": [{"charges": "+1/0", "above_valence_band_eV": 1.26, "below_conduction_band_eV": 4.25}, {"charges": "0/-1", "above_valence_band_eV": 3.75, "below_conduction_band_eV": 1.76}, {"charges": "-1/-2", "above_valence_band_eV": 4.74, "below_conduction_band_eV": 0.78}, {"charges": "-2/-3", "above_valence_band_eV": 5.25, "below_conduction_band_eV": 0.26}], "capture_of_a_carrier": {"charge_before": -1, "captures": "hole", "zero_phonon_line_eV": 3.75, "relaxation_energy_eV": 0.64, "mean_phonon_energy_meV": 98, "huang_rhys_factor": 6.5, "classical_barrier_to_nonradiative_capture_eV": 3.78, "emission_peak_if_radiative_eV": 3.11, "emission_width_at_300_K_eV": 0.6}}}, "DD-RSH-CAM": {"method": {"name": "DD-RSH-CAM supercell at one k-point, with the atoms relaxed from where r²SCAN+rVV10 left them after a search in PBEsol, and corrected for its size, with r²SCAN+rVV10's changes of energy in a larger supercell of 200 atoms", "program": "Our DFT code, after the semilocal runs in VASP 6.6.1, with our own scripts for the search, the relaxations and the size correction", "known_error": "As it's run here, against 31 measured levels of 4d and 5d metals on a site (21 in Si or Ge), this method was 0.17 eV off on average, or 13% of the gap (32% at worst), and mostly too high, where guessing mid-gap is 25% off. Any that it didn't find in the gap (6) count as at its edge. That passed our mark. It gave no value for 2 more. The tests of the method as it's run here weren't blind: the calculation, and our rules for which values count, were refined after results on those cases had been seen, though nothing was fitted to them."}, "values": {"host_band_gap_eV": 6.73, "stable_charges": [2, 1, 0, -1, -2, -3], "transition_levels": [{"charges": "+2/+1", "above_valence_band_eV": 0.02, "below_conduction_band_eV": 6.71}, {"charges": "+1/0", "above_valence_band_eV": 1.83, "below_conduction_band_eV": 4.9}, {"charges": "0/-1", "above_valence_band_eV": 4.45, "below_conduction_band_eV": 2.28}, {"charges": "-1/-2", "above_valence_band_eV": 5.38, "below_conduction_band_eV": 1.35}, {"charges": "-2/-3", "above_valence_band_eV": 6.39, "below_conduction_band_eV": 0.34}], "capture_of_a_carrier": {"charge_before": -1, "captures": "hole", "zero_phonon_line_eV": 4.45, "relaxation_energy_eV": 0.68, "mean_phonon_energy_meV": 103, "huang_rhys_factor": 6.6, "classical_barrier_to_nonradiative_capture_eV": 5.2, "emission_peak_if_radiative_eV": 3.77, "emission_width_at_300_K_eV": 0.64}}}}, "agreement": "The functionals r²SCAN+rVV10, HSE06 and DD-RSH-CAM agree that this defect can turn positive (a donor level) or negative (an acceptor level), but not on its charges: in r²SCAN+rVV10 and DD-RSH-CAM it is stable at a charge of +2, +1, 0, −1, −2 and −3; in HSE06 at +1, 0, −1, −2 and −3. A level counts here however deep it is, and needn't dope the crystal. Of the levels that can be compared, (−1/−2) differs most: r²SCAN+rVV10, HSE06 and DD-RSH-CAM put it 86%, 86% and 80% of the way up their gaps, and differ by 6% of the gap. These results aren't independent: the hybrids start from r²SCAN+rVV10's structures and spins, or from each other's, and try no other charge, and r²SCAN+rVV10 takes HSE06's band edges. At a charge of −2 the two hybrids ended in different structures. Each tried the other's only where its notes say so, and no value of r²SCAN+rVV10's comes from either. At a charge of −2 their spins differ, with a net moment of 0 μB in r²SCAN+rVV10, 0 μB in HSE06 and 2 μB in DD-RSH-CAM.", "formation_energy_from_the_elements_in_mid_gap": {"about": "The guest comes from its element at 0 K, and any atom that it replaces returns to its own, so no compound limits their chemical potentials. The Fermi level is in the middle of HSE06's gap, and each method has its own lowest charge there. The elements have r²SCAN's structures and magnetic orders in each method, but for weak moments and moves worth under 0.05 eV, and any change that r²SCAN found in a larger supercell is added in each. Unless it's noted otherwise, the r²SCAN and rev-vdW-DF2 values are VASP's, shifted by our DFT code's difference from it on single points in r²SCAN. The HSE06 value comes from the same code and supercells as its levels, with no dispersion forces. The rev-vdW-DF2 value comes from single points in VASP on r²SCAN's structures and spins, at each charge within 0.5 eV of the lowest in r²SCAN. HSE06's and rev-vdW-DF2's formation energies haven't been checked against measurements. HSE06's value rests on elemental Rh, and a hybrid is poorly suited to a metal with partly filled d bands.", "r²SCAN+rVV10": {"program": "VASP, shifted towards our DFT code", "charge": 0, "energy_eV": 7.52}, "HSE06": {"program": "our DFT code", "charge": 0, "energy_eV": 7.28, "by_charge_with_fermi_level_at_valence_band_top_eV": {"+1": 6.02, "0": 7.28, "−1": 11.03, "−2": 15.77, "−3": 21.02}}, "rev-vdW-DF2": {"program": "VASP, shifted towards our DFT code", "charge": 0, "energy_eV": 7.44}, "agreement": {"on_the_sign": "they agree", "spread_eV": 0.24, "spread_as_percent_of_the_mean_size": 3}}, "explaining_quantities": {"about": "These are for the first supercell, and the charges that came out stable, except those whose energy is only an estimate. Each functional relaxes from the last one's structure, and stops once it's predicted to gain under 8 meV more (16 in r²SCAN, after its first step), so distances may be a few hundredths of an Å off its own minimum, or still the last one's. One k-point can split bonds that should be equal, by as much as 6% for a soft centre in a narrow gap, and so a splitting of that size doesn't show a real distortion. A guest's move off its site may be false too. Orbitals are Kohn–Sham ones at the supercell's one k-point, which misses the band edges, and count from that functional's own valence-band top with no correction for the cell's charge, so they aren't transition levels. The nearest atoms needn't all be bonded.", "host_band_edges_on_r²SCAN+rVV10's_structure_with_the_mean_potentials_aligned": {"r²SCAN+rVV10": {"valence_band_top_eV": 0.0, "conduction_band_bottom_eV": 4.76}, "HSE06": {"valence_band_top_eV": -0.55, "conduction_band_bottom_eV": 4.96}}, "host_static_permittivity_in_r²SCAN_principal_values": [3.2, 6.3, 6.3], "r²SCAN+rVV10": {"moments_and_shares": "within VASP's atomic spheres", "nearest_atoms_of_the_replaced_atom_Å": {"N": [1.44, 1.44, 1.44]}, "by_charge": {"+2": {"nearest_atoms_Å": {"N": [1.87, 1.87, 1.87, 2.13]}, "guest_off_its_site_Å": 1.15, "largest_move_of_a_host_atom_Å": 0.24, "the_cell's_moment_μB": 0, "highest_filled_orbital": {"eV": -0.14, "percent_on_the_guest": 4}, "lowest_empty_orbital": {"eV": 0.5, "percent_on_the_guest": 48}}, "+1": {"nearest_atoms_Å": {"N": [1.89, 1.9, 1.91, 2.24]}, "guest_off_its_site_Å": 1.18, "largest_move_of_a_host_atom_Å": 0.35, "the_cell's_moment_μB": 1, "moment_on_the_guest_μB": 0.53, "highest_filled_orbital": {"eV": 0.39, "percent_on_the_guest": 43}, "lowest_empty_orbital": {"eV": 1.2, "percent_on_the_guest": 59}}, "0": {"nearest_atoms_Å": {"N": [1.95, 1.96, 1.96, 2.32], "B": [2.4]}, "guest_off_its_site_Å": 1.28, "largest_move_of_a_host_atom_Å": 0.47, "the_cell's_moment_μB": 0, "highest_filled_orbital": {"eV": 1.13, "percent_on_the_guest": 58}, "lowest_empty_orbital": {"eV": 2.92, "percent_on_the_guest": 60}}, "-1": {"nearest_atoms_Å": {"N": [1.97, 1.99, 2.06, 2.27], "B": [2.26]}, "guest_off_its_site_Å": 1.33, "largest_move_of_a_host_atom_Å": 0.52, "the_cell's_moment_μB": 1, "moment_on_the_guest_μB": 0.51, "highest_filled_orbital": {"eV": 2.69, "percent_on_the_guest": 53}, "lowest_empty_orbital": {"eV": 3.44, "percent_on_the_guest": 60}}, "-2": {"is_settled": false, "nearest_atoms_Å": {"N": [1.99, 2.15, 2.16, 2.18], "B": [2.24, 2.28]}, "guest_off_its_site_Å": 1.27, "largest_move_of_a_host_atom_Å": 0.55, "the_cell's_moment_μB": 0, "highest_filled_orbital": {"eV": 2.76, "percent_on_the_guest": 42}, "lowest_empty_orbital": {"eV": 3.85, "percent_on_the_guest": 64}}, "-3": {"nearest_atoms_Å": {"N": [2.09, 2.1, 2.1, 2.25], "B": [2.18, 2.21, 2.22]}, "guest_off_its_site_Å": 1.03, "largest_move_of_a_host_atom_Å": 0.95, "the_cell's_moment_μB": 1, "moment_on_the_guest_μB": 0.55, "highest_filled_orbital": {"eV": 2.93, "percent_on_the_guest": 52}, "lowest_empty_orbital": {"eV": 4.01, "percent_on_the_guest": 59}}}}, "HSE06": {"moments_and_shares": "Hirshfeld's and Voronoi's, in our DFT code", "nearest_atoms_of_the_replaced_atom_Å": {"N": [1.44, 1.44, 1.44]}, "by_charge": {"+1": {"nearest_atoms_Å": {"N": [1.85, 1.87, 1.87, 2.23]}, "guest_off_its_site_Å": 1.11, "largest_move_of_a_host_atom_Å": 0.27, "the_cell's_moment_μB": 1, "moment_on_the_guest_μB": 0.55, "highest_filled_orbital": {"eV": 0.26, "percent_on_the_guest": 24}, "lowest_empty_orbital": {"eV": 2.16, "percent_on_the_guest": 47}}, "0": {"nearest_atoms_Å": {"N": [1.91, 1.92, 1.92, 2.31]}, "guest_off_its_site_Å": 1.19, "largest_move_of_a_host_atom_Å": 0.39, "the_cell's_moment_μB": 0, "highest_filled_orbital": {"eV": 1.11, "percent_on_the_guest": 39}, "lowest_empty_orbital": {"eV": 4.05, "percent_on_the_guest": 44}}, "-1": {"nearest_atoms_Å": {"N": [1.97, 1.97, 2.05, 2.23], "B": [2.28]}, "guest_off_its_site_Å": 1.3, "largest_move_of_a_host_atom_Å": 0.5, "the_cell's_moment_μB": 1, "moment_on_the_guest_μB": 0.55, "highest_filled_orbital": {"eV": 2.71, "percent_on_the_guest": 40}, "lowest_empty_orbital": {"eV": 4.5, "percent_on_the_guest": 45}}, "-2": {"nearest_atoms_Å": {"N": [1.98, 2.14, 2.14, 2.15], "B": [2.23, 2.26]}, "guest_off_its_site_Å": 1.28, "largest_move_of_a_host_atom_Å": 0.55, "the_cell's_moment_μB": 0, "highest_filled_orbital": {"eV": 2.83, "percent_on_the_guest": 28}, "lowest_empty_orbital": {"eV": 4.93, "percent_on_the_guest": 47}}, "-3": {"nearest_atoms_Å": {"N": [2.08, 2.1, 2.11, 2.22], "B": [2.14, 2.19, 2.22]}, "guest_off_its_site_Å": 1.04, "largest_move_of_a_host_atom_Å": 0.94, "the_cell's_moment_μB": 1, "moment_on_the_guest_μB": 0.6, "highest_filled_orbital": {"eV": 2.95, "percent_on_the_guest": 32}, "lowest_empty_orbital": {"eV": 5.04, "percent_on_the_guest": 41}}}}, "DD-RSH-CAM": {"moments_and_shares": "Hirshfeld's and Voronoi's, in our DFT code", "nearest_atoms_of_the_replaced_atom_Å": {"N": [1.44, 1.44, 1.44]}, "by_charge": {"+2": {"nearest_atoms_Å": {"N": [1.82, 1.83, 1.83, 2.05]}, "guest_off_its_site_Å": 1.05, "largest_move_of_a_host_atom_Å": 0.19, "the_cell's_moment_μB": 0, "highest_filled_orbital": {"eV": -0.15, "percent_on_the_guest": 1}, "lowest_empty_orbital": {"eV": 2.26, "percent_on_the_guest": 38}}, "+1": {"nearest_atoms_Å": {"N": [1.85, 1.85, 1.85, 2.24]}, "guest_off_its_site_Å": 1.06, "largest_move_of_a_host_atom_Å": 0.22, "the_cell's_moment_μB": 1, "moment_on_the_guest_μB": 0.64, "highest_filled_orbital": {"eV": 0.07, "percent_on_the_guest": 14}, "lowest_empty_orbital": {"eV": 3.55, "percent_on_the_guest": 51}}, "0": {"nearest_atoms_Å": {"N": [1.9, 1.91, 1.91, 2.35]}, "guest_off_its_site_Å": 1.12, "largest_move_of_a_host_atom_Å": 0.36, "the_cell's_moment_μB": 0, "highest_filled_orbital": {"eV": 0.97, "percent_on_the_guest": 33}, "lowest_empty_orbital": {"eV": 5.4, "percent_on_the_guest": 43}}, "-1": {"nearest_atoms_Å": {"N": [1.95, 1.95, 2.05, 2.26], "B": [2.35]}, "guest_off_its_site_Å": 1.26, "largest_move_of_a_host_atom_Å": 0.47, "the_cell's_moment_μB": 1, "moment_on_the_guest_μB": 0.63, "highest_filled_orbital": {"eV": 2.7, "percent_on_the_guest": 39}, "lowest_empty_orbital": {"eV": 5.88, "percent_on_the_guest": 44}}, "-2": {"nearest_atoms_Å": {"N": [2.06, 2.09, 2.09, 2.23], "B": [2.17]}, "guest_off_its_site_Å": 1.34, "largest_move_of_a_host_atom_Å": 0.5, "the_cell's_moment_μB": 2, "moment_on_the_guest_μB": 1.35, "highest_filled_orbital": {"eV": 2.98, "percent_on_the_guest": 36}, "lowest_empty_orbital": {"eV": 6.71, "percent_on_the_guest": 29}}, "-3": {"nearest_atoms_Å": {"N": [2.07, 2.11, 2.11, 2.24], "B": [2.16, 2.21, 2.26]}, "guest_off_its_site_Å": 1.03, "largest_move_of_a_host_atom_Å": 0.93, "the_cell's_moment_μB": 1, "moment_on_the_guest_μB": 0.76, "highest_filled_orbital": {"eV": 3.24, "percent_on_the_guest": 30}, "lowest_empty_orbital": {"eV": 6.69, "percent_on_the_guest": 35}}}}}, "structure": {"host": {"relaxed_in": "r²SCAN+rVV10", "relaxed_by": "our DFT code", "cell": {"a": 2.501, "c": 6.529}, "sites": [["B", "2c", "1/3", "2/3", 0.25], ["N", "2d", "1/3", "2/3", 0.75]], "starting_structure": "a measured one from the Crystallography Open Database"}, "defect_in_r²SCAN+rVV10": {"supercell_vectors_Å": [[3.751, -6.497, 6.529], [-7.502, 0.0, 6.529], [-5.001, -8.662, 0.0]], "the_16_nearest_atoms_from_the_guest_by_charge_Å": {"+2": [["N", 0.02, 1.6, -0.96], ["N", 1.4, -0.78, -0.96], ["N", -1.34, -0.77, -1.06], ["N", 0.03, 0.02, 2.13], ["B", -1.27, -0.73, 2.24], ["B", 1.32, -0.73, 2.23], ["B", 0.03, 1.51, 2.24], ["B", -1.24, -2.2, -1.18], ["B", -2.54, 0.03, -1.16], ["B", -1.26, 2.23, -1.11], ["B", 1.3, -2.21, -1.12], ["B", 1.31, 2.22, -1.12], ["B", 2.59, 0.03, -1.1], ["N", -2.48, 1.47, -1.11], ["N", 0.03, -2.88, -1.13], ["N", 2.53, 1.46, -1.1]], "+1": [["N", -1.15, -0.66, -1.34], ["N", 1.55, -0.69, -0.85], ["N", 0.17, 1.7, -0.85], ["N", 0.2, 0.12, 2.23], ["B", -1.08, -0.62, 2.27], ["B", -1.07, -2.09, -1.33], ["B", -2.36, 0.13, -1.31], ["B", 1.48, -0.62, 2.26], ["B", 0.19, 1.59, 2.27], ["B", 1.46, -2.09, -1.11], ["B", -1.09, 2.32, -1.09], ["B", 2.72, 0.12, -1.01], ["B", 1.46, 2.3, -1.02], ["N", 0.19, -2.78, -1.19], ["N", -2.32, 1.56, -1.17], ["N", -1.06, -2.05, 2.17]], "0": [["N", 1.69, -0.62, -0.77], ["N", 0.31, 1.77, -0.77], ["N", -0.97, -0.56, -1.61], ["N", 0.37, 0.22, 2.27], ["B", -0.9, -0.51, 2.17], ["B", -2.17, 0.2, -1.47], ["B", -0.92, -1.98, -1.47], ["B", 1.61, -1.99, -1.12], ["B", -0.91, 2.4, -1.11], ["B", 1.63, -0.52, 2.23], ["B", 0.35, 1.68, 2.24], ["N", -2.15, 1.64, -1.25], ["N", -0.89, -1.96, 2.07], ["N", 0.34, -2.69, -1.26], ["N", -2.15, 0.21, 2.08], ["B", 2.85, 0.19, -0.95]], "-1": [["N", -1.71, -0.64, -0.74], ["N", 0.91, -0.59, -1.67], ["N", -0.38, 1.76, -1.01], ["B", 0.83, -0.55, 2.03], ["N", -0.43, 0.2, 2.22], ["B", 0.87, -1.99, -1.43], ["B", 2.1, 0.16, -1.51], ["B", -0.41, 1.65, 2.11], ["B", -1.67, -0.54, 2.17], ["B", -1.65, -1.99, -1.14], ["B", 0.84, 2.38, -1.29], ["N", 2.09, 0.19, 1.96], ["N", 2.1, 1.62, -1.38], ["B", -2.86, 0.17, -0.97], ["N", -0.4, -2.72, -1.28], ["N", 0.85, -2.0, 2.16]], "-2, not settled": [["N", -1.63, -0.92, -0.68], ["N", 1.01, -0.95, -1.65], ["N", -0.33, 1.38, -1.63], ["N", -0.33, -0.15, 2.15], ["B", 0.91, -0.89, 1.85], ["B", -0.34, 1.28, 1.86], ["B", 2.18, -0.2, -1.5], ["B", 0.9, 2.02, -1.51], ["B", -1.58, -0.87, 2.13], ["B", 0.96, -2.3, -1.32], ["B", -1.53, 2.02, -1.33], ["N", 2.19, 1.28, -1.45], ["N", 2.2, -0.14, 1.96], ["B", -1.55, -2.3, -1.01], ["B", -2.78, -0.16, -1.0], ["N", 0.95, 2.02, 1.97]], "-3": [["N", -0.07, 1.11, 1.77], ["N", -1.42, -1.32, 0.79], ["N", 1.3, -1.35, 0.96], ["B", -0.07, 0.94, -1.97], ["B", -1.25, 1.54, 0.96], ["B", 1.14, 1.58, 1.06], ["N", -0.04, -0.57, -2.17], ["B", 2.47, -0.6, 1.03], ["B", -2.6, -0.59, 0.95], ["N", 2.46, 0.87, 1.11], ["B", 1.22, -1.28, -2.27], ["B", -1.29, -1.28, -2.27], ["N", -2.59, 0.86, 1.05], ["N", 1.22, 1.62, -2.32], ["B", 1.21, -2.72, 0.9], ["B", -1.33, -2.71, 0.82]]}}}, "notes": {"on all the methods": ["Charges from +2 to −4 were calculated, in a supercell of 96 atoms whose images lie 9.9 Å apart. There, at one mean-value k-point, away from Γ, VASP relaxed 84 defect structures with PBEsol, and then, with r²SCAN+rVV10, the best at each charge that the defect held. A relaxation stops, often at its first step in the second functional, once it is predicted to gain under 4 meV more in the first or 8 meV in the second (16 after its first step), and that gain is counted. One that runs out of steps may have up to 50 meV left. The size correction (after Kumagai and Oba) uses a static permittivity of 3.2 to 6.3 by axis. Of the structures in PBEsol, 48 began from random distortions, at charges of +2, +1, 0, −1, −2 and −3. Where PBEsol left other forms near the best there, the lowest few were relaxed in r²SCAN+rVV10 too. Last, ten in PBEsol began from the best structure of a nearby charge. That stage, with its finds carried to nearby charges, lowered the first supercell's own state by 0.29 eV at −3 and 0.36 eV at −4.", "An electron that might trap itself beside it wasn't sought.", "Only the nearest neighbours are listed, so longer bonds may be left out.", "Every value leaves out spin–orbit coupling, which in r²SCAN+rVV10 hardly changes the host's gap.", "The host was relaxed with its symmetry kept. On a coarser k-mesh that both codes took, VASP's gap with the supercell's PAW files differs from our DFT code's in HSE06 by −0.008 eV (−0.1%), and in DD-RSH-CAM by −0.008 eV (−0.1%).", "DD-RSH-CAM's share of exact exchange comes from the electronic permittivity in r²SCAN, and wasn't made self-consistent. Fitted to the screening in the random-phase approximation on r²SCAN's bands, its inverse range is 1.42 Å⁻¹.", "The search can still miss a lower structure. In 91 settled defects of a random sample, twelve further random starting structures at each charge that they held lowered the least energy at some Fermi level by over 0.1 eV in 11, in r²SCAN's first supercell. The median of those falls was 0.4 eV (17% of the gap), and the largest 1.9 eV. Counting unstable charges too, 27 of 424 states fell by over 0.1 eV. This record's values include no such further random structures.", "At a charge of −3 and −4, the stage with random starts replaced the search's earlier state, for a gain of under 0.5 eV. That earlier state didn't go on to any larger supercell or hybrid, where it could be the lower. ", "To scale any error here, 0.1 eV is 1.8% of this crystal's gap in HSE06. The tests and other runs of ours that the methods' notes cite mostly used earlier builds of the programs."], "on r²SCAN+rVV10": ["Aligned by the mean electrostatic potential, HSE06's valence-band top lies 0.55 eV below r²SCAN+rVV10's, and its conduction-band bottom 0.21 eV above r²SCAN+rVV10's, whose gap is 4.76 eV with the supercell's settings. Unless it is said below, a deep level stays put while those edges move, so its depth changes by that edge's shift.", "With r²SCAN+rVV10, VASP also relaxed the states that are stable or nearly so in a larger supercell, of 200 atoms whose images lie 12.5 Å apart, and corrected them likewise. That changed their energies by −0.05 eV at +2, −0.03 eV at +1, −0.04 eV at 0, −0.02 eV at −1, −0.04 eV at −2 and −0.10 eV at −3. The results include those changes, while the structures and the relaxation that follows a capture are the first cell's. Any other charge takes the change of the nearest one that was repeated. Counting from the valence-band top, the first cell alone gave (+2/+1) at 0.05 eV; (+1/0) at 1.40 eV; (0/−1) at 3.75 eV; (−1/−2) at 4.76 eV; (−2/−3) at 5.36 eV.", "At a charge of 0, it has 4 N at 1.95 to 2.32 Å, where B had 3 N at 1.44 Å, and lies 1.3 Å off the site. At a charge of −1, with one unpaired electron and 62% of the atoms' spin on one Rh, it has 4 N at 1.97 to 2.27 Å and 1 B at 2.26 Å, where B had 3 N at 1.44 Å, and lies 1.3 Å off the site. At a charge of +1, with one unpaired electron and 58% of the atoms' spin on one Rh, it has 4 N at 1.89 to 2.24 Å, where B had 3 N at 1.44 Å, and lies 1.2 Å off the site. At a charge of +2, it has 4 N at 1.87 to 2.13 Å, where B had 3 N at 1.44 Å, and lies 1.1 Å off the site. At a charge of −2, it has 4 N at 1.99 to 2.18 Å and 2 B at 2.24 to 2.28 Å, where B had 3 N at 1.44 Å, and lies 1.3 Å off the site.", "At a charge of −1 the defect can capture a hole from the valence-band top, which frees 3.77 eV. The atoms then move, by 1.9 amu^½ Å in mass-weighted distance, and give 0.58 eV to phonons, so the emission peaks at 3.19 eV. Of that relaxation, 0.13 eV is the correction for the cell's size, mostly for the ions' polarisation beyond it. The motion and its forces are only those within the cell. By the forces that set off that motion, the phonons' mean energy is 97 meV, and so the Huang–Rhys factor is 6.0. That makes the band 0.56 eV wide at half its height in the cold, and 0.58 eV at 300 K. The two states' parabolas cross 4.3 eV up, which is the classical barrier to capture without light. Any error in HSE06's gap passes into these energies. Stiff modes rule the phonons' mean energy, so the Huang–Rhys factor is a lower bound. This isn't the light of a transition within Rh's own d or f shells, which wasn't calculated. In our tests of an earlier version of this method in GaN, emission peaks were 0.15 to 0.9 eV too low, or 4 to 26% of its gap.", "Each layer's mean position in its plane was held, since in a supercell one defect can make whole layers slide, as it couldn't in a large crystal. Where Rh has a partly filled d or f shell, its levels are less sure, since r²SCAN misplaces such a shell. The spin isn't settled, since in the first supercell, with two unpaired electrons the charge of −2 lies only about 0.02 eV higher than with none. That near the valence-band top, and at so high a charge, (+2/+1) may not lie in the gap at all, given the error of the correction for the cell's size. That near the conduction-band bottom, and at so high a charge, (−2/−3) may not lie in the gap at all, given the error of the correction for the cell's size.", "With the Fermi level at the valence-band top, the formation energy is 26.17 eV at a charge of −4. By these runs that charge is never stable, and in a larger cell the defect may not keep it.", "N₂ is taken as no richer than at 1000 K and 1 bar, and all else is at 0 K.", "The supercell's shape and volume were held, and the strain around this Rh reaches its images, so the formation energies may be too high or too low.", "The size correction reaches 2.8 eV in the first supercell, so the energy at a charge of +2 and −3 is less sure. The level (+2/+1) lies inside r²SCAN's own valence band, and would leave the gap if it moved with that edge to HSE06's. Its structure at a charge of −3 isn't described here, and may differ by bonds that are broken or made. HSE06 often makes so wide a gap too narrow, by a few tenths of an eV or, in the widest, by over 2 eV, so levels may lie further from one edge or both than is given, and one just inside the true gap may be missed. The edges' error also passes into the formation energies of charged states, and of those with a shallow or localised carrier.", "The chemical potentials rest on energies at 0 K in r²SCAN+rVV10, by our DFT code, of the elements, the host and any competing phases, each relaxed within its symmetry and searched for lower magnetic states in small cells. Those phases were picked from lists of known and predicted crystals by earlier calculations and learned potentials' estimates, so one may have been missed. Unmeasured cells that seem to be only the host with a little of the guest weren't counted."], "on HSE06": ["Our DFT code then relaxed the perfect cell and nine of the defect's structures in HSE06, on the same lattice but without dispersion forces. The perfect cell's atoms hardly moved. The valence-band top is the perfect cell's highest level, moved by HSE06's step from its k-point to the true top, and the gap of 5.5 eV is HSE06's by our DFT code.", "At each structure's end our DFT code searched for a lower electronic state, with the net spin free. The atoms were held in that search, so it can miss a state that is lower only once they have moved. For the states that count it found none more than 0.03 eV lower.", "At a charge of −2 the defect was also relaxed from the structure and spin that it has in DD-RSH-CAM, which gave no clearly lower state that it holds tightly.", "With r²SCAN+rVV10, VASP also relaxed the states that are stable or nearly so in a larger supercell, of 200 atoms whose images lie 12.5 Å apart, and corrected them likewise. That changed their energies by −0.05 eV at +2, −0.03 eV at +1, −0.04 eV at 0, −0.02 eV at −1, −0.04 eV at −2 and −0.10 eV at −3. HSE06 wasn't run in that cell, and its energies at those charges are given the same changes. Any other charge takes the change of the nearest one that was repeated.", "As the Fermi level rises through the gap, the defect's charge goes from +1 to 0, then −1, then −2, then −3. (+1/0) lies 1.26 eV above the valence-band top and 4.25 eV below the conduction-band bottom. (0/−1) lies 3.75 eV above the valence-band top and 1.76 eV below the conduction-band bottom. (−1/−2) lies 4.74 eV above the valence-band top and 0.78 eV below the conduction-band bottom. (−2/−3) lies 5.25 eV above the valence-band top and 0.26 eV below the conduction-band bottom.", "Counting from the valence-band top, the study from r²SCAN+rVV10's energies, in the same gap, has (+2/+1) at 0.08 eV; (+1/0) at 1.39 eV; (0/−1) at 3.77 eV; (−1/−2) at 4.74 eV; (−2/−3) at 5.30 eV.", "At a charge of 0, it has 4 N at 1.91 to 2.31 Å, where B had 3 N at 1.44 Å, and lies 1.2 Å off the site. At a charge of +1, with one unpaired electron and 55% of the atoms' spin on one Rh, it has 4 N at 1.85 to 2.23 Å, where B had 3 N at 1.44 Å, and lies 1.1 Å off the site. At a charge of −1, with one unpaired electron and 55% of the atoms' spin on one Rh, it has 4 N at 1.97 to 2.23 Å and 1 B at 2.28 Å, where B had 3 N at 1.44 Å, and lies 1.3 Å off the site. At a charge of −2, it has 4 N at 1.98 to 2.15 Å and 2 B at 2.23 to 2.26 Å, where B had 3 N at 1.44 Å, and lies 1.3 Å off the site. At a charge of −3, with one unpaired electron and 59% of the atoms' spin on one Rh, it has 4 N at 2.08 to 2.22 Å and 3 B at 2.14 to 2.22 Å, where B had 3 N at 1.44 Å, and lies 1.0 Å off the site, and one N atom has moved 0.9 Å off its site.", "The defect's own relaxation in HSE06 gained 0.07 eV at +2, 0.07 eV at +1, 0.08 eV at 0, 0.03 eV at −1, 0.03 eV at −2, 0.04 eV at −3 and 0.04 eV at −4.", "At a charge of −1 the defect can capture a hole from the valence-band top, which frees 3.75 eV. The atoms then move, by 1.9 amu^½ Å in mass-weighted distance, and give 0.64 eV to phonons, so the emission peaks at 3.11 eV. Of that relaxation, 0.13 eV is the correction for the cell's size, mostly for the ions' polarisation beyond it. The motion and its forces are only those within the cell. By the forces that set off that motion, the phonons' mean energy is 98 meV, and so the Huang–Rhys factor is 6.5. That makes the band 0.59 eV wide at half its height in the cold, and 0.60 eV at 300 K. The two states' parabolas cross 3.8 eV up, which is the classical barrier to capture without light. Any error in HSE06's gap passes into these energies. Stiff modes rule the phonons' mean energy, so the Huang–Rhys factor is a lower bound. This isn't the light of a transition within Rh's own d or f shells, which wasn't calculated. This hybrid's light, as it's calculated here, wasn't checked against measurement.", "Each layer's mean position in its plane was held, since in a supercell one defect can make whole layers slide, as it couldn't in a large crystal. Where Rh has a partly filled d or f shell, its levels are less sure, since its starting structures and spins come from semilocal functionals, and a hybrid too can misplace such a shell. That near the conduction-band bottom, and at so high a charge, (−2/−3) may not lie in the gap at all, given the error of the correction for the cell's size.", "HSE06 often makes so wide a gap too narrow, by a few tenths of an eV or, in the widest, by over 2 eV, so levels may lie further from one edge or both than is given, and one just inside the true gap may be missed."], "on DD-RSH-CAM": ["Our DFT code then relaxed the perfect cell and eight of the defect's structures in DD-RSH-CAM, on the same lattice but without dispersion forces. The perfect cell's atoms hardly moved. The valence-band top is the perfect cell's highest level, moved by DD-RSH-CAM's step from its k-point to the true top, and the gap of 6.7 eV is DD-RSH-CAM's by our DFT code. DD-RSH-CAM's share of exact exchange falls from 100% at short range to 26% at long range, which is the inverse of the crystal's electronic permittivity, and is half way between at 0.3 Å.", "At each structure's end our DFT code searched for a lower electronic state, with the net spin free. The atoms were held in that search, so it can miss a state that is lower only once they have moved. For the states that count it found none more than 0.03 eV lower.", "With r²SCAN+rVV10, VASP also relaxed the states that are stable or nearly so in a larger supercell, of 200 atoms whose images lie 12.5 Å apart, and corrected them likewise. That changed their energies by −0.05 eV at +2, −0.03 eV at +1, −0.04 eV at 0, −0.02 eV at −1, −0.04 eV at −2 and −0.10 eV at −3. DD-RSH-CAM wasn't run in that cell, and its energies at those charges are given the same changes. Any other charge takes the change of the nearest one that was repeated.", "As the Fermi level rises through the gap, the defect's charge goes from +2 to +1, then 0, then −1, then −2, then −3. (+2/+1) lies 0.02 eV above the valence-band top and 6.71 eV below the conduction-band bottom. (+1/0) lies 1.83 eV above the valence-band top and 4.90 eV below the conduction-band bottom. (0/−1) lies 4.45 eV above the valence-band top and 2.28 eV below the conduction-band bottom. (−1/−2) lies 5.38 eV above the valence-band top and 1.35 eV below the conduction-band bottom. (−2/−3) lies 6.39 eV above the valence-band top and 0.34 eV below the conduction-band bottom.", "Counting from the valence-band top, the study from r²SCAN+rVV10's energies, in HSE06's gap of 5.5 eV, has (+2/+1) at 0.08 eV; (+1/0) at 1.39 eV; (0/−1) at 3.77 eV; (−1/−2) at 4.74 eV; (−2/−3) at 5.30 eV. That puts (+2/+1) 5.44 eV, (+1/0) 4.12 eV, (0/−1) 1.74 eV, (−1/−2) 0.77 eV and (−2/−3) 0.22 eV below HSE06's conduction-band bottom.", "At a charge of 0, it has 3 N at 1.90 Å, where B had 3 N at 1.44 Å, and lies 1.1 Å off the site. At a charge of +1, with one unpaired electron and 64% of the atoms' spin on one Rh, it has 4 N at 1.85 to 2.24 Å, where B had 3 N at 1.44 Å, and lies 1.1 Å off the site. At a charge of −1, with one unpaired electron and 63% of the atoms' spin on one Rh, it has 4 N at 1.95 to 2.26 Å and 1 B at 2.35 Å, where B had 3 N at 1.44 Å, and lies 1.3 Å off the site. At a charge of +2, it has 4 N at 1.82 to 2.05 Å, where B had 3 N at 1.44 Å, and lies 1.1 Å off the site. At a charge of −2, with two unpaired electrons and 67% of the atoms' spin on one Rh, it has 4 N at 2.06 to 2.23 Å and 1 B at 2.17 Å, where B had 3 N at 1.44 Å, and lies 1.3 Å off the site.", "At a charge of −4 it can rearrange, but the best such structure that was found misses being stable by 0.66 eV where it comes nearest: it has 4 N at 2.00 to 2.22 Å and 3 B at 2.06 Å, where B had 3 N at 1.44 Å, and lies 1.0 Å off the site, and one N atom has moved 0.9 Å off its site.", "The defect's own relaxation in DD-RSH-CAM gained 0.17 eV at +2, 0.16 eV at +1, 0.19 eV at 0, 0.09 eV at −1, 0.07 eV at −2, 0.10 eV at −3 and 0.08 eV at −4.", "At a charge of −1 the defect can capture a hole from the valence-band top, which frees 4.45 eV. The atoms then move, by 2.0 amu^½ Å in mass-weighted distance, and give 0.68 eV to phonons, so the emission peaks at 3.77 eV. Of that relaxation, 0.13 eV is the correction for the cell's size, mostly for the ions' polarisation beyond it. The motion and its forces are only those within the cell. By the forces that set off that motion, the phonons' mean energy is 103 meV, and so the Huang–Rhys factor is 6.6. That makes the band 0.62 eV wide at half its height in the cold, and 0.64 eV at 300 K. The two states' parabolas cross 5.2 eV up, which is the classical barrier to capture without light. Any error in DD-RSH-CAM's gap passes into these energies. Stiff modes rule the phonons' mean energy, so the Huang–Rhys factor is a lower bound. This isn't the light of a transition within Rh's own d or f shells, which wasn't calculated. This hybrid's light, as it's calculated here, wasn't checked against measurement.", "Each layer's mean position in its plane was held, since in a supercell one defect can make whole layers slide, as it couldn't in a large crystal. Where Rh has a partly filled d or f shell, its levels are less sure, since its starting structures and spins come from semilocal functionals, and a hybrid too can misplace such a shell. That near the valence-band top, and at so high a charge, (+2/+1) may not lie in the gap at all, given the error of the correction for the cell's size."]}, "run_times": ["HSE06 single point, with a search for lower states, in our DFT code, 2 runs (96 atoms): 66 to 127 s each on 8 vCPUs (AMD EPYC).", "HSE06 relaxation, with a search for lower states, in our DFT code, 2 runs (96 atoms): 59 to 1,104 s each on 8 vCPUs (AMD EPYC, Intel Xeon).", "HSE06 band edges of the host in our DFT code (4 atoms): 4 s on 16 vCPUs (AMD EPYC).", "HSE06 relaxation, with a search for lower states, in our DFT code, 9 runs (96 atoms): 14 to 45 s each on one H200.", "DD-RSH-CAM single point, with a search for lower states, in our DFT code (96 atoms): 214 s on 8 vCPUs (AMD EPYC).", "DD-RSH-CAM relaxation, with a search for lower states, in our DFT code, 2 runs (96 atoms): 92 to 1,663 s each on 8 vCPUs (AMD EPYC, Intel Xeon).", "DD-RSH-CAM band edges of the host in our DFT code (4 atoms): 5 s on 16 vCPUs (AMD EPYC).", "DD-RSH-CAM relaxation, with a search for lower states, in our DFT code, 8 runs (96 atoms): 28 to 39 s each on one H200.", "DD-RSH-CAM single point, with a search for lower states, in our DFT code (96 atoms): 11 s on one H200.", "HSE06 single point of a reference in our DFT code, 2 runs (1 to 12 atoms): 19 to 35 s each on 8 vCPUs (AMD EPYC).", "r²SCAN+rVV10 single point, with a search for lower states, in our DFT code, 7 runs (96 atoms): 42 to 84 s each on 8 vCPUs (AMD EPYC, Intel Xeon).", "r²SCAN+rVV10 single point of a reference in our DFT code, 2 runs (1 to 12 atoms): 7 to 9 s each on 8 vCPUs (AMD EPYC, Intel Xeon).", "G₀W₀ of the host in our DFT code (4 atoms): 4 s on 32 vCPUs (AMD EPYC).", "G₀W₀ of a doped supercell in our DFT code, 3 runs (96 atoms): 36 to 189 s each on 16 vCPUs (AMD EPYC, Intel Xeon)."]}